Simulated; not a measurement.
{"formula": "InPuCl5", "space_group": "C2/c", "property": "band gap", "method": {"name": "HSE06, without phonons or spin–orbit coupling", "program": "dft", "known_error": "We have no test on such magnets, and in our tests on four magnetic dioxides of actinides HSE06 missed the measured gap by 0.3 eV on average."}, "notes": ["The least direct gap is taken within one spin.", "Spin–orbit coupling, which is left out, splits a partly filled f shell, and may change this gap markedly.", "Coordinates of k are in the reciprocal axes of the conventional cell.", "The remaining notes are on the crystal's structure and ground state.", "A partly filled 5f shell has several states in r²SCAN, and a calculation can end in one that is up to 0.1 eV per atom above the lowest, with another gap and another ranking of the magnetic orders.", "r²SCAN puts the filled 5f levels of plutonium too high and the empty ones too low, so the real gap may be much wider than r²SCAN's, as it was by 1.5 to 2 eV in our tests of three dioxides.", "r²SCAN+rVV10 can choose the wrong magnetic order, or give one to a crystal that really has none."], "caution": "The crystal's structure or ground state is in some doubt; see the notes after the results.", "values": {"band_gap_eV": 1.36, "gap_type": "indirect", "valence_top_at": "zone-boundary point k = (1, 0, 0)", "conduction_bottom_at": "zone-boundary point k = (0.5, 0.5, 0)", "least_direct_gap_eV": 1.44, "least_direct_gap_at": "zone-boundary point k = (1, 0, 0)", "band_gap_with_spin_orbit_eV": null}, "structure": {"cell": {"a": 11.335, "b": 7.364, "c": 10.837, "beta": 114.13}, "sites": [["In", "4e", 0, 0.4948, 0.25], ["Pu", "4a", 0, 0, 0], ["Cl", "4e", 0, 0.0422, 0.25], ["Cl", "8f", 0.1102, 0.3116, 1.0269], ["Cl", "8f", 0.2128, 0.1645, 0.6271]], "relaxed_in": "r²SCAN+rVV10", "starting_structure": "a guess, made by putting other elements into a known structure and scaling its cell"}, "ground_state": {"method": "r²SCAN+rVV10", "program": "dft", "energy_above_hull_meV_per_atom": 226, "band_gap_eV": 0.49, "band_gap_with_spin_orbit_eV": 0.55, "magnetic_order": "ferromagnetic", "kind_of_order_is_decided_in_this_method": false}, "notes_on_the_results": {"notes": ["Both edges belong to the majority spin.", "HSE06 with spin–orbit coupling isn't set up here for magnets. The change that the coupling makes in r²SCAN+rVV10 would leave a gap of 1.42 eV, but what it does to this partly filled shell there needn't hold in HSE06.", "The remaining notes are on the crystal's structure and ground state.", "The crystal's relaxation moved far from the starting structure.", "Started from a learned potential's guess instead, DFT relaxes the crystal into another form, with space group P-1 and 29.06 Å³ per atom, which is 24 meV per atom lower, and which the energy above the hull doesn't count.", "The ground state's moments on plutonium are the spins alone, without the orbital moments that spin–orbit coupling brings. The real moments on plutonium, and their order, may be quite different, or they may vanish.", "The magnetic order is undecided, since the lowest states are too close to rank with confidence."]}, "run_times": {"this_property": ["HSE06 single point with band energies, 2 runs (14 atoms, 18 k-points, bands at 6 k-points, spin-polarised): 9.3 to 25 min each on 16 vCPUs (Intel Xeon).", "PBEsol+U single point, 2 runs (14 atoms, 9 k-points, spin-polarised): 19 to 35 s each on 4 vCPUs (Intel Xeon).", "PBEsol+U search for the lowest filling of the orbitals (14 atoms, 9 k-points, spin-polarised, light settings): 2.5 min on 4 vCPUs (Intel Xeon).", "Together these used 9.4 vCPU-hours."]}}